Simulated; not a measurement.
{"formula": "TiVO4", "space_group": "Cm", "property": "Bader charges", "method": {"name": "r²SCAN+U (U = 1.4 eV on Ti and 1 eV on V), with Bader's analysis of the density", "program": "our DFT code", "known_error": "In our tests on over 100 crystals, our DFT code's and VASP's mean charges of an element differed by 0.01 e in the median, and by about 0.3 e at most, in perchlorates, where our DFT code's match a calculation with all the electrons."}, "notes": ["Sites are numbered by element in the order of the structure's list, and are given only where an element's atoms differ by 0.05 e or more.", "A Bader charge is not an oxidation state: in a salt it's usually smaller, and in an alloy it also counts how the atoms share the space.", "Our own script averages the atoms' charges, and gives any maximum of the density on a bond between two like atoms of a non-metal or metalloid to those atoms.", "The remaining notes are on the crystal's structure and ground state.", "r²SCAN+U can choose the wrong magnetic order, or give one to a crystal that really has none.", "A U can give moments to a compound with one d electron that really has none, as it does the metal SrVO₃, and VO₂, whose ions really pair."], "structure": {"cell": {"a": 10.226, "b": 3.829, "c": 3.694, "beta": 110.49}, "sites": [["Ti", "2a", 0, 0, 0], ["V", "2a", 0.263, 0, 0.7097], ["O", "2a", 0.0526, 0, 0.5463], ["O", "2a", 0.223, 0, 0.214], ["O", "2a", 0.4612, 0, 0.9515], ["O", "2a", 0.8012, 0, 0.7953]], "relaxed_in": "r²SCAN+U (U = 1.4 eV on Ti and 1 eV on V)", "starting_structure": "a calculated one from the Materials Project"}, "values": {"mean_charges_e": {"Ti": 2.4, "V": 2.23, "O": -1.16}, "charges_of_unlike_sites_e": {"O1": -1.19, "O2": -1.11, "O3": -1.18, "O4": -1.16}, "mean_basin_volumes_Å3": {"Ti": 6.9, "V": 7.0, "O": 13.4}}, "ground_state": {"method": "r²SCAN+U", "program": "our DFT code", "energy_above_hull_meV_per_atom": 28, "magnetic_order": "ferromagnetic"}, "notes_on_the_results": {"notes": ["The remaining notes are on the crystal's structure and ground state.", "Another structure of this formula, one from Alexandria in space group C2/m, lies 23 meV per atom below the crystal."]}, "run_times": {"this_property": ["Our DFT code, r²SCAN+U single point with Bader charges (6 atoms, 576 k-points, spin-polarised): 59 s on 4 vCPUs (AMD EPYC)."]}}